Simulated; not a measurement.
{"formula": "SrTcCl6", "space_group": "R-3", "property": "relaxed structure and formation energy", "method": {"name": "r²SCAN+rVV10", "program": "our DFT code"}, "notes": ["A learned potential took the relaxation's first steps, and DFT finished it. No distortion of lower symmetry was looked for, except any that an order of spins or orbitals brings, so the crystal may be unstable against one.", "The hull is built from a list of measured and predicted phases of these elements, in the same method. Most of those were relaxed by a learned potential and then loosely by DFT, which in a few left the potential's cell as it was.", "In our tests the cohesive energies of 22 transition metals missed by 0.4 eV per atom on average, and a compound carries its elements' errors in proportion.", "The density takes Tc's mass number as 98.", "The formation energy is relative to fcc Sr (ferromagnetic in r²SCAN+rVV10, unlike the real metal; the moments lower that metal by about 8 meV per Sr atom), hcp Tc and Cl₂ molecules.", "Our list of phases has no other structure of this formula, so none was compared.", "Technetium has no stable isotope, so this crystal is radioactive.", "Its gap is called direct or indirect in the zone of the magnetic cell, which is twice as large as the crystal's primitive cell and folds its bands.", "Without a U, the gap in r²SCAN+rVV10 of a compound with moments on an open d shell can be several times too narrow.", "r²SCAN+rVV10 can choose the wrong magnetic order, or give one to a crystal that really has none."], "values": {"formation_energy_eV_per_atom": -1.724, "energy_above_hull_meV_per_atom": 25, "cohesive_energy_eV_per_atom": 3.78, "band_gap_eV": 1.92, "gap_is_direct": false, "least_direct_gap_eV": 1.98, "density_g_per_cm3": 3.17, "volume_Å3_per_atom": 26.08, "magnetic_order": "antiferromagnetic", "kind_of_order_is_decided_in_this_method": true, "net_moment_μB_per_formula_unit": 0.0, "dimensions_of_bonding": 3, "is_polar": false, "nearest_neighbours_Å": {"Tc–Cl": 2.36, "Sr–Cl": 2.92}, "neighbours": {"Sr": "6 Cl at 2.92 Å [SrCl₆ octahedron]", "Tc": "6 Cl at 2.36 Å [TcCl₆ octahedron]", "Cl": "1 Tc at 2.36 Å and 1 Sr at 2.92 Å"}, "lowest_mixture_of_other_formulas": [{"formula": "TcCl4", "space_group": "Pbca", "share_of_atoms": 0.625, "formation_energy_eV_per_atom": -1.039, "structure_is_from": "the Materials Project"}, {"formula": "SrCl2", "space_group": "Pnma", "share_of_atoms": 0.375, "formation_energy_eV_per_atom": -2.932, "structure_is_by_analogy": true}], "energy_above_that_mixture_meV_per_atom": 25}, "structure": {"cell": {"a": 6.369, "c": 17.819}, "sites": [["Sr", "3a", 0, 0, 0], ["Tc", "3b", 0, 0, 0.5], ["Cl", "18f", 0.0105, 0.3861, 0.0909]], "relaxed_in": "r²SCAN+rVV10", "before_relaxation": {"source": "a calculated one from the Alexandria database", "space_group": "R-3", "cell": {"a": 6.586, "c": 18.089}, "sites": [["Sr", "3a", 0, 0, 0], ["Tc", "3b", 0, 0, 0.5], ["Cl", "18f", 0.0255, 0.385, 0.0913]]}}, "repeats": [{"of": "relaxation and ground state", "report": ["VASP relaxed SrTcCl₆ again in r²SCAN+rVV10, from our DFT code's structure but with its own starting spins, with VASP's own PAW files and energies of the elements. Our DFT code's values are in brackets.", "It has space group R-3, with a = 6.367 Å (6.369 Å), c = 17.821 Å (17.819 Å).", "Formation energy: −1.721 eV per atom (−1.724).", "Volume: 26.07 Å³ per atom (26.08).", "Gap: 1.93 eV (1.92).", "Net moment: 0.00 μB per formula unit (0.00).", "Largest site moment: 2.05 μB (2.05).", "Magnetism: antiferromagnetic, with no net moment. Spins are opposed in 2/3 of the Tc–Tc pairs at 6.37 Å and in 2/3 at 6.99 Å. The spins form alternating (012) layers, 4.7 Å apart. The moments within atomic spheres, whose radii are about 0.4 of each atom's shortest bond and so grow with it, are Tc ±2.05, Cl ±0.05 μB. With these spins parallel, the net moment is 3.00 μB per formula unit, which counts the spin outside the spheres too.", "This is the lowest state found from five collinear starts. On the structure relaxed from parallel spins, rougher runs with fewer k-points give the states these energies in meV per Tc, by the share of Tc–Tc pairs that are opposed: this order (2/3 at 6.37 Å and 2/3 at 6.99 Å), −6.1; 2/3 at 6.37 Å and 1/3 at 6.99 Å, −5.4; none at 6.37 Å and all at 6.99 Å, −4.3; parallel, 0. With the full k-points, and relaxed only where that promised a gain, this state lies 6.1 meV per Tc below parallel spins. Relaxing this order promised next to no gain, so its structure is the one to which the parallel start relaxed. The list leaves out the state without moments, which lies at +1545."], "run_times": {"this_calculation": ["The learned potential PET-OMat, finite-difference Hessian to precondition DFT's relaxation (8 atoms): 10 s on 4 vCPUs (AMD EPYC)."]}}], "notes_on_the_results": {"notes": ["Through its 6 Cl, Sr shares corners with 6 Tc. Through its 6 Cl, Tc shares corners with 6 Sr.", "The SrCl₂ in the mixture lies 9 meV per atom below a measured form, which is in space group Fm-3m (COD 1541509)."], "on_the_method": {"known_error": "On compounds with a large volume per atom in our tests, it missed measured formation enthalpies by 0.06 eV per atom and volumes by 1.7% on average. Its competing phases and elements may have used any of our builds. Put on one zero, their energies agreed within 0.13 meV per atom in nine of ten, but about one magnetic run in fifty ended in another state."}}, "run_times": {"relaxation_and_ground_state": ["The learned potential PET-MAD, first guess at the structure, which DFT may not use (8 atoms): 13 s on 4 vCPUs (AMD EPYC).", "Our DFT code, r²SCAN+rVV10 single point, 4 runs: from 4 s (8 atoms, 4×4×4 k-mesh, light settings) to 9 s (8 atoms, 4×4×4 k-mesh, spin-polarised, light settings) on 4 vCPUs, summing to 26 s.", "Our DFT code, r²SCAN+rVV10 single point, 4 runs (spin-polarised): from 7 s (8 atoms, 6×6×6 k-mesh) to 28 s (16 atoms, 108 k-points) on 16 vCPUs, summing to 55 s.", "Our DFT code, r²SCAN+rVV10 relaxation (8 atoms, 4×4×4 k-mesh, spin-polarised, 5 steps): 7 s on 16 vCPUs (Intel Xeon).", "Our DFT code, r²SCAN+rVV10 single point with band energies, 2 runs (16 atoms, 108 k-points, spin-polarised): 55 s (bands at 108 k-points) and 71 s (bands at 68 k-points) on 16 vCPUs (Intel Xeon).", "Together these used 53 vCPU-minutes."]}}